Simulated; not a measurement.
{"formula": "TmAlB4", "space_group": "Pbam", "property": "pair of antisites", "of": {"defect": "Al and B on each other's sites", "charge": 0}, "method": {"name": "r²SCAN supercell, relaxed in a fixed cell", "program": "our DFT code", "known_error": "It wasn't checked against measurement; in our tests larger cells changed it by up to 0.52 eV, and may change it by more where the two atoms aren't neighbours or leave their sites."}, "notes": ["Two nearby atoms of unlike elements, from among Al, B and Tm, were exchanged in a supercell of 96 atoms that repeats every 9.2 Å, and all atoms were relaxed in the fixed cell.", "An element's sites are numbered in the order in which the structure lists them.", "The remaining notes are on the crystal's structure and ground state.", "Tm is calculated as trivalent, with its 4f electrons held in the core, so their moment and levels are left out. Its PAW file is pslibrary's, regenerated with an added f projector that was set by agreement with VASP."], "structure": {"cell": {"a": 5.906, "b": 11.448, "c": 3.515}, "sites": [["Tm", "4g", 0.1294, 0.1502, 0], ["Al", "4g", 0.1378, 0.4102, 0], ["B", "4h", 0.0262, 0.693, 0.5], ["B", "4h", 0.1142, 0.5473, 0.5], ["B", "4h", 0.133, 0.9693, 0.5], ["B", "4h", 0.2095, 0.8126, 0.5]], "relaxed_in": "r²SCAN", "starting_structure": "a calculated one from the Materials Project"}, "values": {"energy_to_exchange_two_nearby_atoms_eV": 3.71}, "ground_state": {"method": "r²SCAN", "program": "our DFT code", "energy_above_hull_meV_per_atom": 0, "magnetic_order_without_4f_moments": "none"}, "notes_on_the_results": {"notes": ["The cheapest pair that stays exchanged is Al–B4 (2.27 Å), whose exchange takes 3.71 eV.", "The mean distance to the atoms that were nearest to each site goes from 2.33 to 2.43 Å with B on Al's site (9 B and 1 Al, which end at 1.76 to 3.29 Å) and from 1.82 to 2.09 Å with Al on B4's site (3 B, which end at 2.00 to 2.27 Å). Those atoms are each site's nearest before the swap, and needn't be so afterwards. The distances that shorten by 0.4 Å or more, to under 3.6 Å, are 5 B–B from 2.33 to 1.82 Å, 1 Al–B from 3.52 to 2.83 Å and 2 Al–B from 3.98 to 3.52 Å. In all, 1 B and 1 Al move by 0.7 to 0.8 Å.", "A learned potential (PET-OMat) gave DFT its first guesses, and found no other low minimum by pushing the atoms around this pair, leaving aside any in which it goes back. Also relaxed: Al–B1 (2.33 Å), 0.58 eV higher; Al–B3 (2.32 Å), 0.75 eV higher; Al–B2 (4.74 Å), 2.53 eV higher; Al–B2 (4.78 Å) from its first guess, 2.55 eV higher; Al–B2 (4.78 Å) from a pushed guess, 2.71 eV higher. Part of that comparison is only on the relaxation's coarser k-points. B4–Tm (2.70 Å), B3–Tm (2.71 Å), Al–B2 (2.35 Å), B2–Tm (2.60 Å), B1–Tm (2.67 Å), B4–Tm (2.73 Å) and B1–Tm (2.73 Å) don't count, since on relaxing one of the two atoms goes back to its own site. Further pairs were relaxed only with that potential, which puts Al–Tm (2.98 Å), Al–Tm (3.07 Å), B3–Tm (4.89 Å) and 8 more higher, though it can misrank them."]}, "run_times": {"this_property": ["The learned potential PET-OMat, relaxations of a supercell with an antisite pair, 2 runs (96 atoms): 64 s (12 defect positions) and 95 s (11 defect positions) on 16 vCPUs.", "Our DFT code, r²SCAN relaxation in a fixed cell, 16 runs (96 atoms, 16 k-points): from 26 s (5 steps) to 4.3 min (25 steps) on 16 vCPUs, summing to 30 min.", "Our DFT code, r²SCAN single point, 4 runs: from 36 s (24 atoms, 600 k-points) to 6.9 min (96 atoms, 150 k-points) on 16 vCPUs (Intel Xeon), summing to 18 min.", "Our DFT code, r²SCAN single point (24 atoms, 64 k-points): 29 s on 4 vCPUs (Intel Xeon).", "Together these used 14 vCPU-hours.", "Its runs, timed or not, include those on the perfect crystal."]}}